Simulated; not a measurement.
{"formula": "Mn2Pt9Sb", "space_group": "P4/mmm", "property": "magnetic ground state among collinear orders", "method": {"name": "r²SCAN", "program": "dft", "known_error": "On metals of V to Ni other than oxides and halides in our tests, it told rightly whether a magnet has a net moment or is an antiferromagnet in 82 of 96, made strong magnets' net moments 14% too large on average, and gave moments to 13 of 22 that have no magnetic order. Its competing phases and elements may have used any of our builds. Put on one zero, their energies agreed within 0.13 meV per atom in nine of ten, but about one magnetic run in fifty ended in another state."}, "notes": ["The moments are spins alone, and a site's is that within a sphere whose radius is about 0.4 of its atom's shortest bond.", "A label such as Pt2 counts that element's sites, in the structure's order.", "The values with spin–orbit coupling rest on a further run, with no atom moved and the spins started along c. All the others leave it out.", "Plain r²SCAN's moments in the antiferromagnetic metals that we tested were about right where the measured ones are large, but 1 to 2 μB too high where those are about 2 μB or less. Plain r²SCAN also gives moments, small or large, to many metals that have no magnetic order."], "caution": "Some of these results are doubtful; see the notes after them.", "structure": {"cell": {"a": 3.946, "c": 11.966}, "sites": [["Mn", "2g", 0, 0, 0.3399], ["Pt", "1c", 0.5, 0.5, 0], ["Pt", "2e", 0, 0.5, 0.5], ["Pt", "2h", 0.5, 0.5, 0.3375], ["Pt", "4i", 0, 0.5, 0.176], ["Sb", "1a", 0, 0, 0]], "relaxed_in": "r²SCAN", "starting_structure": "a calculated one from the Alexandria database"}, "values": {"magnetic_order": "antiferromagnetic", "kind_of_order_is_decided_in_this_method": true, "net_moment_μB_per_formula_unit": 0.0, "site_moments_μB": {"Mn": [4.13, -4.13], "Pt2": [0.26, -0.26], "Pt3": [0.22, -0.22], "Pt4": [0.12, -0.12]}, "with_spin_orbit": {"sizes_of_spin_moments_μB": {"Mn": 4.12, "Pt": {"from": 0.0, "to": 0.2}}}, "without_it_on_the_same_k_points": {"sizes_of_spin_moments_μB": {"Mn": 4.13, "Pt": {"from": 0.0, "to": 0.26}}}, "list_of_orders": [{"order": "the ground state's order (spins opposed in none of the Mn–Mn pairs at 3.84 Å, none at 3.94 Å and all at 8.15 Å)", "energy_meV_per_magnetic_atom": -5.8}, {"order": "parallel spins", "energy_meV_per_magnetic_atom": 0}, {"order": "spins opposed in all of the Mn–Mn pairs at 3.84 Å, none at 3.94 Å and all at 8.15 Å", "energy_meV_per_magnetic_atom": 8.1}, {"order": "spins opposed in all of the Mn–Mn pairs at 3.84 Å, half at 3.94 Å and all at 8.15 Å", "energy_meV_per_magnetic_atom": 9.2}]}, "ground_state": {"method": "r²SCAN", "program": "dft", "energy_above_hull_meV_per_atom": 32}, "notes_on_the_results": {"notes": ["By their coarse meshes of k-points, the list's energies can be several meV off.", "Spins are parallel out to 7.89 Å, and opposed in all of the Mn–Mn pairs at 8.13 Å and in none at 8.77 Å. The spins form (001) layers 3.8 to 8.1 Å apart, two up and two down.", "This is the lowest state found from 13 collinear starts. The list's distances and energies, per Mn, are from rougher runs with fewer k-points, on the structure relaxed from parallel spins. With the two compared states relaxed and with the full k-points, this state lies 4.0 meV per Mn below parallel spins. The list leaves out further states, from +9.6 up."]}}